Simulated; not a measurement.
{"material": "amorphous SiO₂/largely crystalline HfO₂ with an oxide layer of 75% Ta and 25% Ce", "family": "dipole layers between amorphous silica and largely crystalline hafnia", "design": {"dopant": "Ce", "codopant": "Ta", "share": 75}, "added_cations_1e14_per_cm2": {"Ce": 1.81, "Ta": 5.44}, "method": "Learned potentials made this structure. NEP89 quenched the two films, and PET-MAD relaxed them, and then, with every mass set to 25 u, melted the middle of the stack at 5000 K, held it at 3200 K for 4.5 ps, cooled it to 1400 K in 9 ps and then to 100 K, and relaxed it. r²SCAN at 500 eV (PAW, Γ point, dipole correction) then relaxed it for up to 12 steps, towards 0.12 eV/Å. Atoms tagged 0 stayed where the potentials put them, and those tagged 2 moved as one body. The undoped stacks' and crystalline oxides' values were calculated beforehand in the DFT code, with the same PAW files. A threshold shift is the vacuum step of a blank, which is the same stack with a layer of HfO₂, less this stack's.", "check_against_measurements": "This method missed its check: for six elements, differences between mean shifts were 0.32 V off, where 0.25 was allowed and predicting no change gives 0.44. That supports a large change's direction, and not its size. The other quantities are unchecked. No measured shift was compared for Ce.", "limits": "There is no silicon channel, gate metal or fixed charge, and the layer was put at the interface by hand. The potentials have no explicit long-range electrostatics. PET-MAD's energies favour large dipoles more than r²SCAN's do, so it probably exaggerates differences between layers. The slab's free faces can set its gap. The melt's height is fixed by an assumed volume for each oxide, which the added thickness mostly repeats.", "note": "This is one small glass. Its step scatters from glass to glass by 0.6 to 1.2 V, depending on the layer, so only the mean of many is a prediction. A state's shares are as the DFT code divides it among the atoms, and another division would give other shares.", "zero_of_the_shifts": "The blank only adds HfO₂ to HfO₂, which should shift nothing, yet its vacuum step lies 0.26 ± 0.05 V from that of the stack with no layer, for an unknown cause. So the zero of these shifts is unsure by about that much, and those from the blank were mostly more negative than the measured ones.", "threshold_shift_of_all_cells_V": {"mean": -0.377, "standard_error": 0.063, "cells": 125, "mean_from_the_stack_with_no_layer": -0.113}, "r2SCAN": {"vacuum_step_hafnia_less_silica_eV": -1.903, "slab_gap_eV": 2.109, "highest_filled_state_shares": {"O": 0.88, "Si": 0.01, "Hf": 0.02, "Ta": 0.01, "Ce": 0.09}, "lowest_empty_state_shares": {"O": 0.05, "Si": 0.0, "Hf": 0.0, "Ta": 0.0, "Ce": 0.94}, "threshold_shift_V": 0.31, "largest_force_left_eV_per_angstrom": 0.11, "dopants": {"Ce": {"effective_coordination_number": 5.13, "oxygen_bond_angstrom": 2.221, "share_of_its_oxygens_on_Si": 0.17, "share_of_its_oxygens_on_Hf": 0.5}, "Ta": {"effective_coordination_number": 4.77, "oxygen_bond_angstrom": 1.922, "share_of_its_oxygens_on_Si": 0.19, "share_of_its_oxygens_on_Hf": 0.5}}, "Si_O_Si_bridges": 43, "oxygens_on_one_Si": 10, "O_O_bonds": 0}, "structure_from_the_learned_potentials": {"cell_angstrom": [10.5, 10.5, 30.0], "elements": "O O O Si O Si O Si O O O Si Si O Si O Si O O Si O O O Si Si O O O Si Si O Si O Si O Si O Si O Si O O Si O Si O O O O Si O O O O O O O O O O Si O Si O Si O O O O O Si O O O O O Hf O Hf Hf Hf Hf O O O O Hf O O Hf O O Hf O O Hf O O Hf O O O Hf O O O O Hf O Hf Hf O O O Hf O Hf O Hf O Hf O O Hf O O O O O O O O O O Hf Hf O Hf O Hf O O Hf O O O O Ta O O Ce Ta Ta Ta O Ta O O O O O O O Ce Ta O O O O O O", "tags": "000101100101110000010110110111000110101010011011010010101100001101010001111121112211212122222212221121112121221222111212111222212112112122122112111111111111111111111111111", "positions_angstrom": [[5.747, 2.725, 7.772], [1.735, 3.892, 5.803], [0.318, 4.396, 7.95], [6.499, 2.791, 9.25], [6.294, 5.914, 7.632], [4.634, 2.145, 11.665], [2.826, 4.966, 12.754], [0.259, 4.372, 6.322], [9.318, 0.576, 5.541], [9.822, 5.484, 10.366], [5.131, 6.697, 5.536], [9.242, 8.909, 10.991], [0.621, 5.086, 9.418], [0.661, 3.363, 12.627], [8.843, 1.992, 6.202], [10.344, 5.91, 5.919], [7.461, 5.685, 8.734], [9.013, 8.357, 6.181], [1.593, 8.544, 7.905], [6.697, 7.988, 10.542], [6.5, 4.325, 5.581], [5.459, 8.813, 9.925], [8.778, 10.32, 11.704], [5.953, 2.95, 6.183], [1.431, 8.099, 9.438], [5.511, 7.348, 16.364], [3.918, 0.04, 8.768], [1.596, 4.19, 10.342], [9.859, 6.156, 11.875], [4.113, 8.946, 9.096], [9.634, 3.344, 5.712], [9.035, 6.769, 6.383], [1.346, 0.962, 8.574], [2.051, 3.785, 11.867], [2.923, 2.735, 14.464], [6.416, 5.857, 6.002], [0.213, 8.801, 10.272], [2.049, 9.017, 6.423], [7.413, 1.557, 9.884], [10.226, 0.905, 8.605], [6.906, 6.442, 10.073], [4.352, 7.884, 7.875], [3.193, 3.701, 6.531], [1.349, 6.512, 9.26], [9.575, 3.479, 12.948], [0.735, 9.336, 5.565], [2.873, 8.508, 10.082], [5.413, 2.828, 12.901], [9.304, 1.963, 7.77], [5.809, 0.52, 15.867], [8.743, 6.346, 7.956], [9.842, 10.011, 7.878], [8.795, 5.026, 16.912], [4.4, 3.028, 5.618], [8.036, 8.698, 9.939], [3.531, 5.275, 7.012], [5.267, 2.809, 10.296], [4.733, 0.513, 11.834], [7.236, 1.981, 5.866], [2.794, 10.474, 6.53], [9.833, 9.723, 6.278], [7.792, 6.409, 5.428], [8.618, 1.292, 10.961], [0.679, 1.466, 15.631], [3.943, 6.858, 6.638], [9.993, 1.255, 10.131], [7.516, 4.09, 9.051], [0.848, 7.609, 14.73], [2.828, 7.73, 5.825], [3.059, 2.506, 7.653], [2.815, 0.906, 7.883], [6.376, 8.218, 12.122], [3.787, 10.31, 19.546], [4.266, 7.847, 18.701], [9.283, 2.784, 20.967], [9.161, 5.051, 12.828], [0.501, 5.609, 24.142], [0.666, 5.167, 18.755], [9.38, 4.089, 18.478], [0.319, 1.496, 20.462], [2.252, 8.273, 23.037], [7.5, 5.61, 24.142], [3.698, 5.457, 18.68], [2.261, 7.9, 20.82], [7.501, 6.862, 22.558], [6.088, 0.46, 20.185], [9.25, 8.273, 23.04], [5.762, 2.845, 20.98], [7.498, 4.138, 22.754], [5.747, 3.022, 23.044], [0.499, 9.388, 22.754], [9.249, 4.462, 24.569], [7.502, 0.357, 24.148], [7.498, 1.611, 22.566], [4.14, 2.896, 19.037], [0.5, 0.356, 24.148], [5.755, 9.71, 24.569], [2.25, 4.459, 24.572], [3.886, 6.679, 20.457], [0.496, 2.708, 18.959], [7.503, 9.39, 22.751], [5.292, 4.755, 16.901], [5.664, 4.326, 18.929], [4.713, 1.74, 15.951], [5.745, 1.654, 24.52], [9.066, 5.557, 20.137], [2.248, 6.902, 24.509], [7.39, 6.763, 20.283], [5.75, 6.904, 24.512], [3.999, 5.609, 24.14], [5.661, 9.359, 19.032], [3.997, 4.136, 22.752], [9.248, 9.708, 24.572], [9.252, 1.652, 24.52], [0.512, 6.431, 20.395], [6.864, 6.022, 18.46], [4.94, 9.355, 12.867], [2.247, 1.649, 24.523], [7.148, 5.979, 16.299], [5.747, 4.464, 24.566], [4.216, 1.519, 20.456], [3.293, 5.876, 15.183], [5.823, 10.206, 17.276], [2.248, 3.019, 23.047], [0.5, 6.861, 22.557], [4.0, 6.862, 22.556], [2.252, 9.707, 24.567], [5.713, 8.087, 20.855], [9.252, 6.902, 24.514], [8.92, 0.414, 19.972], [5.672, 5.52, 20.578], [0.5, 1.609, 22.565], [9.153, 2.31, 17.258], [9.284, 8.075, 20.899], [9.248, 3.021, 23.046], [2.217, 3.879, 19.136], [3.997, 1.61, 22.565], [5.753, 8.273, 23.038], [2.627, 0.124, 16.933], [4.002, 0.356, 24.147], [4.005, 9.389, 22.753], [2.258, 2.4, 20.804], [7.511, 1.866, 20.451], [0.5, 4.136, 22.755], [8.678, 2.513, 11.999], [6.549, 5.01, 14.674], [8.394, 7.52, 15.591], [9.881, 8.561, 15.578], [9.91, 9.366, 17.306], [7.425, 3.291, 19.008], [2.259, 9.151, 18.364], [9.224, 1.543, 15.63], [9.497, 9.163, 19.264], [2.486, 1.852, 16.052], [2.459, 7.583, 16.926], [2.256, 6.656, 13.696], [3.373, 8.021, 13.167], [9.148, 7.619, 11.991], [0.88, 6.47, 12.338], [3.057, 2.549, 11.645], [9.215, 2.985, 14.441], [0.724, 10.205, 19.688], [2.377, 3.311, 17.155], [4.825, 3.834, 14.656], [4.002, 6.511, 16.964], [2.271, 5.297, 20.731], [7.647, 8.546, 19.005], [0.334, 7.78, 18.933], [7.313, 1.103, 15.585], [5.407, 10.031, 14.604], [9.467, 10.132, 14.757]]}, "structure_after_r2SCAN": {"cell_angstrom": [10.5, 10.5, 30.0], "elements": "O O O Si O Si O Si O O O Si Si O Si O Si O O Si O O O Si Si O O O Si Si O Si O Si O Si O Si O Si O O Si O Si O O O O Si O O O O O O O O O O Si O Si O Si O O O O O Si O O O O O Hf O Hf Hf Hf Hf O O O O Hf O O Hf O O Hf O O Hf O O Hf O O O Hf O O O O Hf O Hf Hf O O O Hf O Hf O Hf O Hf O O Hf O O O O O O O O O O Hf Hf O Hf O Hf O O Hf O O O O Ta O O Ce Ta Ta Ta O Ta O O O O O O O Ce Ta O O O O O O", "tags": "000101100101110000010110110111000110101010011011010010101100001101010001111121112211212122222212221121112121221222111212111222212112112122122112111111111111111111111111111", "positions_angstrom": [[5.747, 2.725, 7.772], [1.735, 3.892, 5.803], [0.318, 4.396, 7.95], [6.513, 2.778, 9.236], [6.294, 5.914, 7.632], [4.625, 2.0, 11.566], [2.868, 4.775, 12.682], [0.259, 4.372, 6.322], [9.318, 0.576, 5.541], [9.838, 5.441, 10.361], [5.131, 6.697, 5.536], [9.287, 8.866, 11.007], [0.64, 5.07, 9.409], [0.68, 3.22, 12.532], [8.843, 1.992, 6.202], [10.344, 5.91, 5.919], [7.461, 5.685, 8.734], [9.013, 8.357, 6.181], [1.593, 8.544, 7.905], [6.733, 7.961, 10.52], [6.5, 4.325, 5.581], [5.5, 8.803, 9.911], [8.782, 10.286, 11.684], [5.953, 2.95, 6.183], [1.462, 8.087, 9.439], [5.674, 7.058, 16.236], [3.918, 0.04, 8.768], [1.622, 4.133, 10.279], [9.925, 6.093, 11.872], [4.138, 8.95, 9.092], [9.634, 3.344, 5.712], [9.035, 6.769, 6.383], [1.346, 0.962, 8.574], [2.065, 3.645, 11.774], [3.039, 2.362, 14.296], [6.416, 5.857, 6.002], [0.257, 8.792, 10.287], [2.049, 9.017, 6.423], [7.421, 1.527, 9.851], [10.226, 0.905, 8.605], [6.905, 6.413, 10.075], [4.352, 7.884, 7.875], [3.193, 3.701, 6.531], [1.365, 6.5, 9.261], [9.615, 3.392, 12.909], [0.735, 9.336, 5.565], [2.909, 8.488, 10.076], [5.462, 2.619, 12.797], [9.304, 1.963, 7.77], [5.894, 0.293, 15.758], [8.743, 6.346, 7.956], [9.842, 10.011, 7.878], [8.934, 4.719, 16.784], [4.4, 3.028, 5.618], [8.095, 8.634, 9.94], [3.531, 5.275, 7.012], [5.254, 2.741, 10.243], [4.7, 0.371, 11.716], [7.236, 1.981, 5.866], [2.794, 10.474, 6.53], [9.833, 9.723, 6.278], [7.792, 6.409, 5.428], [8.612, 1.258, 10.941], [0.764, 1.194, 15.499], [3.943, 6.858, 6.638], [9.997, 1.235, 10.132], [7.516, 4.09, 9.051], [0.958, 7.364, 14.677], [2.828, 7.73, 5.825], [3.059, 2.506, 7.653], [2.815, 0.906, 7.883], [6.437, 8.144, 12.104], [3.939, 9.979, 19.415], [4.415, 7.533, 18.557], [9.437, 2.457, 20.801], [9.258, 4.983, 12.85], [0.65, 5.251, 23.983], [0.796, 4.839, 18.61], [9.521, 3.76, 18.328], [0.469, 1.177, 20.296], [2.401, 7.915, 22.878], [7.649, 5.252, 23.983], [3.845, 5.151, 18.529], [2.414, 7.571, 20.669], [7.65, 6.504, 22.399], [6.242, 0.15, 19.992], [9.399, 7.915, 22.881], [5.905, 2.507, 20.825], [7.647, 3.78, 22.595], [5.896, 2.664, 22.885], [0.648, 9.03, 22.595], [9.398, 4.104, 24.41], [7.65, -0.001, 23.989], [7.647, 1.253, 22.407], [4.276, 2.575, 18.88], [0.649, -0.002, 23.989], [5.904, 9.352, 24.41], [2.399, 4.102, 24.413], [4.034, 6.355, 20.304], [0.668, 2.36, 18.773], [7.652, 9.033, 22.592], [5.442, 4.469, 16.757], [5.806, 4.008, 18.774], [4.83, 1.528, 15.901], [5.894, 1.296, 24.361], [9.208, 5.23, 19.988], [2.397, 6.544, 24.351], [7.532, 6.433, 20.132], [5.899, 6.547, 24.353], [4.148, 5.251, 23.981], [5.821, 9.036, 18.873], [4.146, 3.778, 22.593], [9.397, 9.35, 24.413], [9.4, 1.294, 24.361], [0.654, 6.106, 20.233], [7.001, 5.706, 18.324], [4.935, 9.224, 12.756], [2.396, 1.292, 24.364], [7.298, 5.675, 16.14], [5.896, 4.106, 24.407], [4.362, 1.194, 20.297], [3.449, 5.626, 15.061], [5.942, 9.923, 17.132], [2.397, 2.661, 22.888], [0.649, 6.503, 22.398], [4.149, 6.504, 22.398], [2.401, 9.349, 24.408], [5.861, 7.756, 20.701], [9.401, 6.545, 24.355], [9.067, 0.104, 19.791], [5.809, 5.181, 20.433], [0.649, 1.251, 22.406], [9.245, 1.979, 17.146], [9.429, 7.736, 20.744], [9.397, 2.664, 22.887], [2.362, 3.559, 18.97], [4.146, 1.252, 22.406], [5.902, 7.915, 22.879], [2.742, -0.13, 16.795], [4.151, -0.001, 23.988], [4.154, 9.031, 22.594], [2.403, 2.077, 20.649], [7.657, 1.543, 20.291], [0.649, 3.778, 22.596], [8.653, 2.499, 11.957], [6.698, 4.715, 14.537], [8.482, 7.238, 15.445], [9.947, 8.305, 15.431], [10.0, 9.05, 17.176], [7.564, 2.988, 18.873], [2.408, 8.865, 18.225], [9.308, 1.294, 15.482], [9.64, 8.841, 19.12], [2.576, 1.591, 15.906], [2.634, 7.331, 16.777], [2.361, 6.457, 13.623], [3.449, 7.833, 13.076], [9.235, 7.571, 12.014], [0.969, 6.354, 12.268], [3.05, 2.398, 11.53], [9.322, 2.813, 14.39], [0.862, 9.878, 19.55], [2.519, 3.096, 16.962], [4.926, 3.581, 14.565], [4.165, 6.233, 16.841], [2.419, 4.97, 20.566], [7.787, 8.223, 18.864], [0.495, 7.468, 18.786], [7.393, 0.855, 15.422], [5.408, 9.85, 14.496], [9.545, 9.886, 14.623]]}, "run_times": ["melt and quench of 2 cells with the learned potential PET-MAD, 64 runs (171 atoms): 2,213 to 5,624 s each on 4 vCPUs (AMD EPYC, Intel Xeon).", "r²SCAN relaxation, 128 runs (171 atoms): 453 to 12,162 s each on 16 vCPUs (AMD EPYC, Intel Xeon).", "HSE06 single point, 4 runs (171 atoms): 829 to 1,451 s each on 16 vCPUs (Intel Xeon)."]}